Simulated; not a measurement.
{"formula": "NaFe2I8", "space_group": "C2/m", "property": "magnetic ground state among collinear orders", "method": {"name": "r²SCAN+U+rVV10 (U = 2.5 eV on Fe)", "program": "dft", "known_error": "On oxides and halides with a U in our tests, it told rightly whether a magnet has a net moment or is an antiferromagnet in 158 of 184, missed measured ordered moments by 0.3 μB on average, and gave an order to 10 of 11 that really have none. Its competing phases and elements may have used any of our builds. Put on one zero, their energies agreed within 0.13 meV per atom in nine of ten, but about one magnetic run in fifty ended in another state."}, "notes": ["The moments are spins alone, and a site's is that within a sphere whose radius is about 0.4 of its atom's shortest bond.", "A label such as I2 counts that element's sites, in the structure's order.", "The values with spin–orbit coupling rest on a further run, with no atom moved and the spins started along c. All the others leave it out."], "caution": "Some of these results are doubtful; see the notes after them.", "values": {"magnetic_order": "antiferromagnetic", "kind_of_order_is_decided_in_this_method": true, "net_moment_μB_per_formula_unit": 0.0, "site_moments_μB": {"Fe": [3.8, -3.8], "I2": [0.04, -0.04], "I3": [0.11, -0.11]}, "with_spin_orbit": {"sizes_of_spin_moments_μB": {"Fe": 3.78}}, "without_it_on_the_same_k_points": {"sizes_of_spin_moments_μB": {"Fe": 3.8}}, "list_of_orders": [{"order": "the ground state's order (spins opposed in none of the Fe–Fe pairs at 5.03 Å, all at 5.44 Å and all at 7.05 Å)", "energy_meV_per_magnetic_atom": -10.5}, {"order": "spins opposed in none of the Fe–Fe pairs at 5.03 Å, none at 5.44 Å and all at 7.05 Å", "energy_meV_per_magnetic_atom": -8.9}, {"order": "spins opposed in none of the Fe–Fe pairs at 5.03 Å, all at 5.44 Å and none at 7.05 Å", "energy_meV_per_magnetic_atom": -7.8}, {"order": "parallel spins", "energy_meV_per_magnetic_atom": 0}, {"order": "spins opposed in all of the Fe–Fe pairs at 5.03 Å, none at 5.44 Å and all at 7.05 Å", "energy_meV_per_magnetic_atom": 4.8}]}, "structure": {"cell": {"a": 15.545, "b": 7.813, "c": 7.136, "beta": 92.81}, "sites": [["Na", "2a", 0, 0, 0], ["Fe", "4i", 0.1679, 0, 0.6226], ["I", "4i", 0.1741, 0, 0.263], ["I", "4i", 0.3223, 0, 0.7607], ["I", "8j", 0.0856, 0.2593, 0.7346]], "relaxed_in": "r²SCAN+U+rVV10 (U = 2.5 eV on Fe)", "starting_structure": "a calculated one from the Alexandria database"}, "ground_state": {"method": "r²SCAN+U+rVV10", "program": "dft", "energy_above_hull_meV_per_atom": 125}, "notes_on_the_results": {"notes": ["By their coarse meshes of k-points, the list's energies can be several meV off.", "The crystal's relaxation moved far from the starting structure.", "Spins are parallel out to 5.03 Å, and opposed in all of the Fe–Fe pairs at 5.42 Å and in all at 7.03 Å.", "This is the lowest state found from 18 collinear starts. The list's distances and energies, per Fe, are from rougher runs with fewer k-points, on the structure relaxed from parallel spins. With the two compared states relaxed and with the full k-points, this state lies 10.7 meV per Fe below parallel spins. The list leaves out further states, from +10.0 up.", "The electrons with a U may settle in several states, and this is the lowest that a search found in this cell.", "The ground state's Fermi level lies about 0.4 eV below a gap of about 0.8 eV, with 2 holes between them for every 22 atoms.", "The crystal comes out as a metal with its U, which suits insulators: a U favours moments, and an order of charges or orbitals that would open a gap can be missed."]}}